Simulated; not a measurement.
{"formula": "Ba3In2Sn2", "space_group": "Immm", "property": "orbital make-up of the electronic states", "method": {"name": "r²SCAN, with Löwdin's projections of the states", "program": "our DFT code", "known_error": "In our tests on 61 crystals, our DFT code and VASP agreed within 0.05 eV on a centre and 1 point on a share nine times in ten, but another choice of orbitals often changes a share by 10 to 60% of itself, and typically moves a centre by 0.1 eV, or by 0.3 for an early metal's d and 0.7 for a metal's p."}, "notes": ["Our DFT code projects the states on free atoms' orbitals, made orthogonal by Löwdin's method, and our own script averages over energy, so counts and shares are approximate.", "A shell's centre is the mean energy of the middle 80% of its filled states, over all its element's atoms, and its marks are the means around their 10% and 90% points. Its count includes its share of the bonds, so a formally empty shell has one too.", "Energies are from the Fermi level, and states are counted down to −17 eV. A shell may have gaps between its marks, so its centre is a mean and needn't be a level. Weight in a distant band can pull a mark far out, and the centre too.", "Densities of states are of both spins, and are converged to about 5%, except beside narrow peaks and in dips. Those at the Fermi level are averaged over about 0.1 eV, so beside a steep edge they take in its tail.", "The rest of the states lies in shells that aren't named, such as most elements' outer s, or in no orbital, as between the atoms. Most metals' empty p shells aren't projected on, so their neighbours' counts and shares take in part of that weight.", "The empty d shell of Ba is projected on for the shares, and not for the counts.", "The d shell of Ba is wide enough to take in part of the neighbours' states, so its weight at the Fermi level can be too high.", "These states are calculated without spin–orbit coupling, which would split Ba 5p, In 5p and Sn 5p."], "structure": {"cell": {"a": 4.757, "b": 5.287, "c": 21.412}, "sites": [["Ba", "2a", 0, 0, 0], ["Ba", "4j", 0.5, 0, 0.1832], ["In", "4i", 0, 0, 0.4352], ["Sn", "4j", 0.5, 0, 0.3578]], "relaxed_in": "r²SCAN", "starting_structure": "a calculated one from the Alexandria database"}, "values": {"filled_shells": {"Ba 5p": {"electrons_per_atom": 6.0, "centre_eV": -14.16, "lower_mark_eV": -14.4, "upper_mark_eV": -14.0}, "In 5s": {"electrons_per_atom": 1.2, "centre_eV": -5.77, "lower_mark_eV": -8.0, "upper_mark_eV": -3.1}, "In 5p": {"electrons_per_atom": 2.5, "centre_eV": -2.29, "lower_mark_eV": -7.6, "upper_mark_eV": -0.5}, "Sn 5s": {"electrons_per_atom": 1.5, "centre_eV": -7.04, "lower_mark_eV": -8.1, "upper_mark_eV": -4.1}, "Sn 5p": {"electrons_per_atom": 3.6, "centre_eV": -1.62, "lower_mark_eV": -4.5, "upper_mark_eV": -0.7}}, "states_at_the_fermi_level_per_eV_per_atom": 0.35, "mean_states_per_eV_per_atom_in_ranges_from_the_fermi_level": {"−1.5 to 0 eV": 0.69, "−0.3 to 0 eV": 0.34, "0 to 0.3 eV": 0.34, "0 to 1.5 eV": 0.59}, "shares_at_the_fermi_level_percent": {"Ba 5d": 56, "In 5p": 22, "Sn 5p": 15, "In 5s": 3, "the rest": 4}, "states_at_the_fermi_level_per_eV_per_atom_of_its_element": {"Ba 5d": 0.46, "In 5s": 0.043, "In 5p": 0.27, "Sn 5s": 0.005, "Sn 5p": 0.18}}, "ground_state": {"method": "r²SCAN", "program": "our DFT code", "energy_above_hull_meV_per_atom": 18, "magnetic_order": "none"}, "notes_on_the_results": {"notes": ["Within 1.5 eV of the Fermi level the density of states, per eV and atom and averaged over about 0.1 eV, is highest (1.32) at −0.95 eV. It stays above half of that from −2.03 to −0.73 eV, which reaches beyond those 1.5 eV. Within 1.5 eV of the Fermi level it is lowest (0.31) at −0.30 eV."]}, "run_times": {"this_property": ["Our DFT code, r²SCAN single point with density of states, 2 runs (7 atoms, 8×8×8 k-mesh, 14×14×14 k-mesh for the density of states): 51 to 54 s each on 16 vCPUs (AMD EPYC).", "Of these, the runs added for the analysis of the shells (methods run: r²SCAN) used 14 vCPU-minutes.", "Of these, the runs added for the analysis of the Fermi level (methods run: r²SCAN) used 14 vCPU-minutes.", "A calculation may also rest on runs that weren't added for it."]}}